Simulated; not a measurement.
{"property": "XPS core-level shifts at a defect", "host": "bulk 2H-WS₂", "formula": "WS2", "space_group": "P6_3/mmc", "defect": "Nb on a site of W next to a vacancy of S", "symbol": "Nb_W–v_S(-1)", "charge": -1, "series": ["Core-level shifts of Nb in bulk 2H-WS₂", "Core-level shifts of the host's atoms around a guest on a site of W next to a vacancy of S in bulk 2H-WS₂"], "method": "Every value is calculated by DFT, and not measured, in the plane-wave PAW program VASP 6.6.1. The cell has 120 sites, on the measured lattice (Schutte et al., Journal of Solid State Chemistry, 1987, doi:10.1016/0022-4596(87)90057-0), with one mean-value k-point, a cutoff of 320 eV and the PAW files Nb_sv, S_GW and W_sv. The start is the lowest state of this charge in an earlier search of many sites, shapes and spins, in r²SCAN and HSE06. Its relaxation is in the meta-GGA r²SCAN, as a closed shell. That state's bonds, charges and core levels are used to choose at most three atoms, within 5.5 Å of the defect. On that structure, r²SCAN, the screened hybrid HSE06 and the GGA PBEsol give each one's binding energy as the difference of two total energies (ΔSCF), without and with a whole core hole. Its electron leaves the cell, the valence electrons relax, and the atoms and the other core electrons are held. The hole has no spin, and there is no spin–orbit coupling. Such an energy holds a constant of the PAW file, so only its shift is given, from a reference in the same supercell. Our own code aligns each cell with the perfect one by its far atoms' core levels, and takes out the potential of a charged defect's images, as Kumagai and Oba's point charges (Phys. Rev. B 89, 195205) in the crystal's calculated static permittivity. Bader charges are from critic2, with the smooth valence density summed in the whole density's basins, so they can differ from all-electron ones. The warm-ups start from neutral atoms' density, which in a charged cell draws a harmless warning from VASP's mixer (BRMIX).", "definitions": "A positive shift is to a higher binding energy. It's that between two peaks of one sample, with one Fermi level, in the limit of few defects. A defect that moves the Fermi level also moves all the peaks together, which isn't counted. A charged defect's own potential is counted, with no screening by free carriers or by a nearby defect of the other sign. The initial-state part is from the Kohn–Sham core level in the ground state, and the screening part is the rest, which is negative where the electrons screen the hole better than at the reference. The final state is the one that an SCF with a closed shell reached, and there are no satellites, widths or intensities. Few atoms lie beside a dilute defect, so a shift doesn't show that its peak could be seen. A small v is a vacancy.", "lab_check": "This method missed its lab check, whose mark was a mean miss of 25%. On 36 shifts of a host's atom with one or two known bonds changed, r²SCAN's mean miss was 0.63 eV, or 56% of the measured shifts' mean size (59% in HSE06 and 52% in PBEsol). Of the 34 that were measured at 0.3 eV or more, it gave 33 the right sign and 1 almost no shift, but it gave the smaller shift of Si–H in silicon the wrong sign. All are lines of O, C, Si, Ge or As, so no metal's line was checked, and none was measured at a lone defect in a bulk crystal. They are of the same bond at a surface, at an interface or in a film, where its strain, screening and charge differ. Our shift was too large in 13 of the 14 where our defect was charged (mostly O–H), and too small in 15 of the 22 where it was neutral. On 6 shifts between two forms of a guest, mostly in heavily doped or implanted samples, r²SCAN's mean miss was 2.55 eV (89%), with every sign right. Most of that miss is from two shifts in SiO₂ between forms of opposite charge, which it made about 2.5 times too large.", "known_error": "In our tests in r²SCAN, a cell about twice as large moved 35 shifts at 16 charged defects by a mean 0.02 eV (1.5% of their mean size) and at most 0.08, and 12 shifts at 6 neutral ones by a mean 0.04 eV (6%) and at most 0.15, at a deep defect in silicon. A cutoff of 600 eV with harder PAW files for the light elements moved 20 shifts by a mean 0.01 eV (0.7%). Like atoms' core levels in the perfect cells differ by up to 0.04 eV, and mostly by under 0.01, so a shift of under 0.1 eV means little. Searching 61 defects again, with three times the random moves, found a lower state at 7 of their 183 stable charges (4%).", "notes": ["In our tests on a few gas molecules, the frozen core of this PAW file for S made S 2p shifts about 6% larger than all-electron ΔSCF's in PySCF."], "lines": [{"line": "Nb 3d", "atom": "Nb1", "which": "the defect's own Nb", "neighbours_in_r²SCAN": "5 S at 2.42 to 2.44 Å and 2 W at 3.05 Å", "Bader_charge_in_r²SCAN_e": 1.49, "against": "the line of Nb_W(-1) in the same crystal", "shift_eV": {"r²SCAN": 0.05, "HSE06": 0.07, "PBEsol": 0.04}, "agreement_between_methods": "The three methods agree that it's within 0.1 eV of zero. They span 0.03 eV.", "parts_in_r²SCAN_eV": {"initial_state": 0.11, "screening": -0.06}, "alignment_and_images_included_in_r²SCAN_eV": -0.08, "reference_sites_in_r²SCAN": [{"neighbours": "6 S at 2.44 Å", "Bader_charge_e": 1.6}]}, {"line": "S 2p", "atom": "S4", "which": "the S whose bonds the defect changes most, or one of several such, which is on or near a site of its own, 2.4 Å from the nearest part of the defect", "neighbours_in_r²SCAN": "2 W at 2.37 Å and 1 Nb at 2.42 Å", "Bader_charge_in_r²SCAN_e": -0.75, "against": "the line of S in the perfect crystal", "shift_eV": {"r²SCAN": -0.85, "HSE06": -0.86, "PBEsol": -0.81}, "agreement_between_methods": "The three methods agree on the sign. They span 0.05 eV, or 6% of their mean size.", "parts_in_r²SCAN_eV": {"initial_state": -0.86, "screening": 0.01}, "alignment_and_images_included_in_r²SCAN_eV": -0.36, "reference_sites_in_r²SCAN": [{"neighbours": "3 W at 2.40 Å", "Bader_charge_e": -0.68}]}, {"line": "W 4f", "atom": "W2", "which": "the W whose bonds the defect changes most, or one of several such, which is on or near a site of its own, 2.4 Å from the nearest part of the defect", "neighbours_in_r²SCAN": "5 S at 2.37 to 2.40 Å and 1 Nb at 3.05 Å", "Bader_charge_in_r²SCAN_e": 1.07, "against": "the line of W in the perfect crystal", "shift_eV": {"r²SCAN": -0.69, "HSE06": -0.7, "PBEsol": -0.66}, "agreement_between_methods": "The three methods agree on the sign. They span 0.04 eV, or 6% of their mean size.", "parts_in_r²SCAN_eV": {"initial_state": -0.61, "screening": -0.08}, "alignment_and_images_included_in_r²SCAN_eV": -0.36, "reference_sites_in_r²SCAN": [{"neighbours": "6 S at 2.40 Å", "Bader_charge_e": 1.36}]}], "structure_in_r²SCAN": {"shape": "One Nb lies on a 6-fold site of W, with 5 S at 2.42 to 2.44 Å and 2 W at 3.05 Å. A 3-fold site of S is empty, 2.36 Å from the Nb.", "largest_force_eV_per_Å": 0.02, "triplet_above_the_closed_shell_at_this_structure_and_k_point_eV": 1.2, "nearest_and_most_shifted_atoms": {"columns": "atom, x, y and z (Å from the defect's middle), Bader charge (e), and initial-state shift (eV; Nb 3d, S 2p and W 4f) from its own site in the perfect crystal, or for one of the defect's own atoms from its reference", "rows": ["Nb1 0.002 0.875 0.793 +1.49 +0.11", "W2 -1.504 -1.775 0.832 +1.07 -0.61", "W3 1.509 -1.775 0.830 +1.10 -0.61", "S4 0.004 -0.897 2.440 -0.75 -0.86", "S5 -1.577 1.872 2.351 -0.73 -0.67", "S6 1.584 1.871 2.348 -0.72 -0.67", "S7 1.579 1.820 -0.810 -0.76 -0.72", "S8 -1.578 1.823 -0.808 -0.76 -0.72", "S9 -3.053 -0.881 -0.773 -0.72 -0.42", "S10 3.058 -0.882 -0.776 -0.72 -0.42", "S11 -1.526 -3.547 -0.778 -0.71 -0.39", "S12 1.529 -3.547 -0.781 -0.71 -0.39", "W13 -3.137 0.935 0.777 +1.32 -0.47", "W14 3.142 0.934 0.772 +1.32 -0.48", "W15 1.578 3.673 0.747 +1.33 -0.49", "W16 -1.578 3.676 0.750 +1.33 -0.49"]}, "references": {"Nb_W(-1)": "One Nb lies on a 6-fold site of W, with 6 S at 2.44 Å."}, "primitive_cell_Å": ["3.1530 0.0000 0.0000", "-1.5765 2.7306 0.0000", "0.0000 0.0000 12.3230"], "supercell_matrix": [[0, -4, 0], [1, 0, 1], [-5, -3, 0]], "nearest_image_Å": 12.6}, "run_times": ["r²SCAN relaxation in VASP, with core levels and a triplet's single point, 2 runs (119 to 120 atoms): 489 to 601 s each on 16 vCPUs (AMD EPYC).", "r²SCAN relaxation of the perfect cell in VASP, with core levels (120 atoms): 368 s on 16 vCPUs (AMD EPYC).", "r²SCAN single point in VASP, and its Bader charges in critic2, 3 runs (119 to 120 atoms): 146 to 178 s each on 16 vCPUs (AMD EPYC).", "r²SCAN single points without a core hole and with each, in VASP, from a semilocal warm-up, 4 runs (119 to 120 atoms): 343 to 647 s each on 16 vCPUs (AMD EPYC, Intel Xeon).", "HSE06 single point without a core hole, in VASP, from a semilocal warm-up, 3 runs (119 to 120 atoms): 841 to 1,101 s each on 16 vCPUs (AMD EPYC).", "HSE06 single point with a core hole, in VASP, from a semilocal warm-up, 6 runs (119 to 120 atoms): 773 to 1,102 s each on 16 vCPUs (AMD EPYC, Intel Xeon).", "PBEsol single points without a core hole and with each, in VASP, from a semilocal warm-up, 4 runs (119 to 120 atoms): 160 to 552 s each on 16 vCPUs (AMD EPYC, Intel Xeon).", "PBEsol single point without a core hole, in VASP, from a semilocal warm-up (120 atoms): 90 s on 16 vCPUs (Intel Xeon)."]}